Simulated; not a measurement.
{"formula": "ZnBeF4", "space_group": "I-4", "property": "refractive index and optical absorption", "method": {"name": "r²SCAN by independent particles, moved to HSE06's gap, without excitons, local fields, phonons or spin–orbit coupling", "program": "dft", "known_error": "In our tests on 54 crystals with direct gaps over 1.2 eV, it missed the refractive index measured below the gap by 3% on average, while Abbe numbers were about a quarter too high, and absorption near the edge was often only half the measured."}, "notes": ["The onsets rest on HSE06's gap, which is too narrow in such halides, and leave out excitons, which lower a real edge and so take back part of that error. In our tests on five, that gap lay from 1.5 eV under the measured edge of absorption to 0.3 above it.", "The remaining notes are on the crystal's structure and ground state.", "The gap of a halide in r²SCAN is typically 25 to 35% too narrow, by our tests."], "values": {"refractive_index_at_long_wavelengths": 1.3, "electronic_permittivity": 1.69, "refractive_index_at_589_nm": 1.31, "refractive_index_at_589_nm_by_polarisation": {"across c": 1.31, "along c": 1.3}, "birefringence_at_long_wavelengths": 0.004, "birefringence_at_589_nm": 0.004, "abbe_number": 100, "onset_of_direct_absorption_at_1_per_μm_eV": 8.26, "onset_above_band_gap_eV": 0.16, "onset_of_direct_absorption_at_10_per_μm_eV": 9.05, "direct_absorption_at_589_nm_per_μm": 0, "efficiency_of_an_ideal_solar_cell_0.5_μm_thick_by_direct_absorption_percent": 0.0}, "structure": {"cell": {"a": 5.044, "c": 7.61}, "sites": [["Zn", "2a", 0, 0, 0], ["Be", "2c", 0, 0.5, 0.25], ["F", "8g", 0.1356, 0.2861, 0.1353]], "relaxed_in": "r²SCAN", "starting_structure": "a calculated one from the Alexandria database"}, "ground_state": {"method": "r²SCAN", "program": "dft", "energy_above_hull_meV_per_atom": 98, "magnetic_order": "none"}, "notes_on_the_results": {"notes": ["Every transition is moved up by 1.72 eV, which makes the least direct gap 8.21 eV, as in HSE06. The band gap in HSE06 is 8.10 eV, and without phonons nothing is absorbed between the two.", "The transition across r²SCAN's least direct gap, at Γ, is weak: its Kane energy 2|p|²/m is 0.88 eV, as a mean over polarisations (0.00 across c and 2.6 along c). The first transition at that point whose mean Kane energy is 1 eV or more lies 0.10 eV higher.", "Some polarisation reaches 1 per μm at 8.21 eV, and at 8.31 eV all of them do, a spread of 0.10 eV. By axis, it is first reached at 8.31 eV across c and 8.21 eV along c.", "Up to 15 eV, the mean ε₂, smoothed by 0.1 eV, has peaks of 0.69 at 10.4 eV and 1.4 at 14.3 eV."]}, "run_times": {"this_property": ["HSE06 single point (6 atoms, 4×4×4 k-mesh): 5 s on 16 vCPUs (Intel Xeon).", "r²SCAN single point with independent-particle optics (6 atoms, 6×6×6 k-mesh, 43 bands, k·p interpolation between the k-points): 19 s on 4 vCPUs (Intel Xeon).", "r²SCAN single point with independent-particle optics (6 atoms, 6×6×6 k-mesh, 1 k-point for the optics, 15 empty bands): 12 s on 4 vCPUs (Intel Xeon).", "Together these used 3.4 vCPU-minutes."]}}